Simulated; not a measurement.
{"formula": "Fe2Ge", "space_group": "Pnma", "property": "relaxed structure and formation energy", "method": {"name": "r²SCAN", "program": "dft", "known_error": "On magnetic metals in our tests, it missed measured formation enthalpies by 0.08 eV per atom and volumes by 2% on average. Its competing phases and elements may have used any of our builds. Put on one zero, their energies agreed within 0.13 meV per atom in nine of ten, but about one magnetic run in fifty ended in another state."}, "notes": ["A learned potential took the relaxation's first steps, and DFT finished it. No distortion of lower symmetry was looked for, except any that an order of spins or orbitals brings, so the crystal may be unstable against one.", "The hull is built from a list of measured and predicted phases of these elements, in the same method. Most of those were relaxed by a learned potential and then loosely by DFT, which in a few left the potential's cell as it was.", "In our tests the cohesive energies of 22 transition metals missed by 0.4 eV per atom on average, and a compound carries its elements' errors in proportion.", "The states at the Fermi level are averaged over about 0.1 eV.", "A label such as Fe1 counts that element's sites, in the structure's order.", "The formation energy is relative to ferromagnetic bcc Fe and diamond Ge.", "r²SCAN puts the magnetic metals Cr, Fe and Co too low in energy beside many of their compounds, so one that has been made can seem unstable, most of all where that element is among its competing phases. In our tests, the formation energies of CoSb, Co₂P, Zr₂Co, HfCo₂, FeGe, FeSi and Cr₃Si lay about 0.1 to 0.2 eV per atom above measured ones, but those of Pt's alloys with Cr or Fe (CrPt₃, FePt, FePt₃ and Fe₃Pt) lay about as far below.", "r²SCAN can give a metal moments that are too large, or that the real one lacks, and can choose the wrong order."], "caution": "Some of these results are doubtful; see the notes after them.", "values": {"formation_energy_eV_per_atom": 0.02, "energy_above_hull_meV_per_atom": 87, "cohesive_energy_eV_per_atom": 4.38, "band_gap_eV": 0.0, "states_at_fermi_level_per_eV_per_atom": 0.65, "unenhanced_sommerfeld_coefficient_mJ_per_K2_per_mol_of_atoms": 1.53, "density_g_per_cm3": 8.03, "volume_Å3_per_atom": 12.7, "magnetic_order": "ferromagnetic", "kind_of_order_is_decided_in_this_method": true, "net_moment_μB_per_formula_unit": 4.95, "dimensions_of_bonding": 3, "is_polar": false, "nearest_neighbours_Å": {"Fe–Ge": 2.5}, "neighbours": {"Fe1": "5 Ge (2 at 2.50, 2 at 2.55 and 1 at 2.63 Å) and 5 Fe (2 at 2.51, 2 at 2.56 and 1 at 2.94 Å)", "Fe2": "4 Ge (2 at 2.51, 1 at 2.59 and 1 at 2.68 Å) and 7 Fe (6 at 2.51 to 2.56 and 1 at 2.94 Å)", "Ge": "9 Fe at 2.50 to 2.68 Å"}, "shortest_distances_of_other_pairs_Å": {"Ge–Ge": 3.03}, "lowest_mixture_of_other_formulas": [{"formula": "Fe3Ge", "space_group": "Pm-3m", "share_of_atoms": 0.889, "formation_energy_eV_per_atom": -0.075, "structure_is_from": "the Materials Project"}, {"formula": "Ge", "share_of_atoms": 0.111}], "energy_above_that_mixture_meV_per_atom": 87}, "structure": {"cell": {"a": 6.119, "b": 3.077, "c": 8.095}, "sites": [["Fe", "4c", 0.1064, 0.25, 0.2277], ["Fe", "4c", 0.1125, 0.25, 0.5911], ["Ge", "4c", 0.1749, 0.25, 0.9072]], "relaxed_in": "r²SCAN", "before_relaxation": {"source": "a calculated one from the Alexandria database", "space_group": "Pnma", "cell": {"a": 5.011, "b": 3.949, "c": 7.392}, "sites": [["Fe", "4c", 0.0577, 0.25, 0.2318], ["Fe", "4c", 0.1887, 0.25, 0.5661], ["Ge", "4c", 0.2015, 0.25, 0.8966]]}}, "notes_on_the_results": {"notes": ["The crystal's relaxation moved far from the starting structure.", "Another structure of this formula, one built by analogy in space group P-3m1, lies 20 meV per atom above the crystal."]}, "run_times": {"relaxation_and_ground_state": ["The learned potential PET-OMat, first guess at the structure, which DFT may not use (12 atoms): 11 s on 4 vCPUs (AMD EPYC).", "r²SCAN single point, 2 runs (12 atoms): 14 s (72 k-points, spin-polarised) and 18 s (300 k-points, light settings) on 4 vCPUs (Intel Xeon).", "r²SCAN single point, 30 runs (spin-polarised): from 8 s (24 atoms, 36 k-points) to 53 s (48 atoms, 96 k-points, light settings) on 16 vCPUs, summing to 8.3 min.", "r²SCAN relaxation, 8 runs (spin-polarised): from 13 s (12 atoms, 270 k-points, 6 steps) to 2.8 min (48 atoms, 75 k-points, 6 steps) on 16 vCPUs (AMD EPYC), summing to 10 min.", "r²SCAN single point with band energies (12 atoms, 528 k-points, bands at 260 k-points, spin-polarised): 27 s on 16 vCPUs (AMD EPYC).", "Together these used 5.2 vCPU-hours."]}}